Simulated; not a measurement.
{"formula": "AgBi4F13", "space_group": "I-4", "property": "point defect", "of": {"defect": "Sn on Bi's site"}, "method": {"name": "r²SCAN supercell at one k-point, searched from several starting structures in PBEsol, corrected for its size, and set against HSE06's band edges", "program": "VASP 6.6.1, with our DFT code for the band edges and the permittivity, and pydefect 0.10.1 for the correction"}, "notes": ["Charges from +3 to −1 were calculated, in a supercell of 72 atoms whose images lie 10.9 Å apart. There, at one mean-value k-point, away from Γ, VASP relaxed 15 defect structures with PBEsol, and then, with r²SCAN, the best at each charge that the defect held. A relaxation stops, often at its first step in the second functional, once it is predicted to gain under 4 meV more in the first or 8 meV in the second, and that gain is counted. One that runs out of steps may have up to 50 meV left. The size correction (after Kumagai and Oba) uses a static permittivity of 20 to 36 by axis.", "The band edges are HSE06's, by our DFT code, 5.7 eV apart. Aligned by the mean electrostatic potential, HSE06's valence-band top lies 1.07 eV below r²SCAN's, and its conduction-band bottom 0.41 eV above r²SCAN's, whose gap is 4.19 eV with the supercell's settings. These values leave out spin–orbit coupling, which narrows the ground state's gap by 0.84 eV. Unless it is said below, a deep level stays put while those edges move, so its depth changes by that edge's shift.", "Only the nearest neighbours are listed, so longer bonds may be left out.", "The remaining notes are on the crystal's structure and ground state.", "r²SCAN puts Cu's and Ag's filled d levels too high, so such a compound's gap is typically 1 to 2 eV too narrow, and can close.", "With spin–orbit coupling a gap in r²SCAN is usually too narrow, so it needn't be nearer the real one than the gap without."], "caution": "Some of these results are doubtful; see the notes after them.", "values": {"stable_charges": null, "transition_levels": null, "formation_energy_with_fermi_level_at_valence_band_top_eV": null, "formation_energy_with_fermi_level_in_mid_gap_eV": null}, "structure": {"cell": {"a": 9.093, "c": 6.043}, "sites": [["Ag", "2a", 0, 0, 0], ["Bi", "8g", 0.0618, 0.2976, 0.5095], ["F", "2c", 0, 0.5, 0.25], ["F", "8g", 0.0665, 0.3588, 0.8935], ["F", "8g", 0.0834, 0.8588, 0.6871], ["F", "8g", 0.1204, 0.7704, 0.2765]], "relaxed_in": "r²SCAN", "starting_structure": "a guess, made by putting other elements into another crystal's structure, and relaxing or resizing it with learned potentials"}, "ground_state": {"method": "r²SCAN", "program": "our DFT code", "energy_above_hull_meV_per_atom": 0, "magnetic_order": "none"}, "notes_on_the_results": {"notes": ["The defect's levels aren't settled, since at a charge of +3 and +1 a run didn't finish or didn't settle.", "The study goes on without counting those runs of the defect, so none of the numbers below is settled. As the Fermi level rises through the gap, the defect's charge goes from +1 to −1. (+1/−1) lies 2.39 eV above the valence-band top and 3.27 eV below the conduction-band bottom. It takes more than one electron at once (negative U), and there the charge 0 lies 0.39 eV higher. A missing state could only deepen the acceptor level.", "At a charge of −1, it has 9 F at 2.24 to 2.85 Å, where Bi had 9 F at 2.22 to 2.67 Å. At a charge of +1, it has 9 F at 2.03 to 2.64 Å, where Bi had 9 F at 2.22 to 2.67 Å.", "Formation energy, not settled: 1.29 eV with the Fermi level in mid-gap (−0.67 eV at the valence-band top and −1.54 eV at the conduction-band bottom), under the conditions of growth that favour the defect most, with chemical potentials, counted from the elements at 0 K, of −3.67 eV for Sn and −2.95 eV for Bi, in equilibrium with solid BiF₃ from the Materials Project, solid Ag₂F from the Materials Project and solid BiSnF₇ (structure by analogy). Where the energy is below zero, the defect would form until it had moved the Fermi level.", "At a charge of 0 the defect can capture an electron from the conduction-band bottom, which frees 3.66 eV. Its luminescence isn't settled, since its levels aren't, so these numbers are only for information. The atoms then move, by 3.7 amu^½ Å in mass-weighted distance, and give 1.67 eV to phonons, so the emission peaks at 1.99 eV. Of that relaxation, 0.54 eV is the correction for the cell's size, mostly for the ions' polarisation beyond it. The motion and its forces are only those within the cell. By the forces that set off that motion, the phonons' mean energy is 47 meV, and so the Huang–Rhys factor is 36. That makes the band 0.66 eV wide at half its height in the cold, and 0.78 eV at 300 K. The two states' parabolas cross 0.59 eV up, which is the classical barrier to capture without light. Any error in HSE06's gap passes into these energies. This capture is at the level (0/−1), 2.00 eV above the valence-band top and 3.66 eV below the conduction-band bottom. That isn't among the levels above, since the state at a charge of 0 misses being stable by 0.39 eV where it comes nearest. In that state, with one unpaired electron and 55% of the atoms' spin on one Sn, it has 9 F at 2.09 to 2.87 Å, where Bi had 9 F at 2.22 to 2.67 Å.", "At a charge of +3 and +1 at least one starting structure didn't settle, or rearranged the whole cell, and is left out."], "on_the_method": {"known_error": "Twenty donors' levels were 0.15 eV from measured ones on average, but the seven deeper than 0.1 eV were 0.4 off and the worst 1.4; formation energies were 0.5 eV off for Schottky and Frenkel pairs, nearly all in halides, and a like calculation of neutral oxygen vacancies was 0.8 eV off."}}, "run_times": {"this_property": ["Our DFT code, r²SCAN single point (18 atoms, 45 k-points): 11 s on 4 vCPUs (AMD EPYC).", "Our DFT code, HSE06 single point with band energies (18 atoms, 3×3×3 k-mesh, bands at 3 k-points): 54 s on 16 vCPUs (AMD EPYC).", "Our DFT code, r²SCAN single point with band energies (18 atoms, 5×5×5 k-mesh, bands at 4 k-points): 29 s on 4 vCPUs (Intel Xeon).", "Our DFT code, r²SCAN DFPT Γ-point phonons, permittivity and Born charges with their ground state (18 atoms, 45 k-points, further k-points of its own for the field's response): 49 s on 16 vCPUs (AMD EPYC).", "pydefect, finite-size charge corrections, 16 runs: 2 to 3 s each on 4 vCPUs (AMD EPYC), summing to 35 s.", "Its runs, timed or not, include those on the perfect crystal, and any on an element, but not those behind its hull of competing phases."]}}